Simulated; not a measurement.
{"formula": "Ag5SbS4", "space_group": "Cmc2_1", "property": "point defect", "of": {"defect": "S vacancy", "site_is_one_of": [["S", "4a", 0, 0.0254, 0.6522], ["S", "4a", 0, 0.4843, 0.9713], ["S", "8b", 0.2318, 0.2659, 0.3974]]}, "method": {"name": "HSE06 supercell at one k-point, with the atoms held where r²SCAN left them after a search in PBEsol, and corrected for its size", "program": "VASP 6.6.1, with our DFT code for the band gap and the permittivities, and pydefect 0.10.1 for the correction", "known_error": "Seven anion vacancies' levels were 0.5 eV from measured ones on average."}, "notes": ["Charges from +2 to 0 were calculated, in a supercell of 60 atoms whose images lie 11.5 Å apart. There, at one mean-value k-point, away from Γ, VASP relaxed eight defect structures with PBEsol, and then, with r²SCAN, the best at each charge that the defect held. A relaxation stops, often at its first step in the second functional, once it is predicted to gain under 4 meV more in the first or 8 meV in the second, and that gain is counted. One that runs out of steps may have up to 50 meV left. The size correction (after Kumagai and Oba) uses a static permittivity taken as 15.2 to 19.0 by axis. In our DFT code's perturbation theory with r²SCAN a polar vibration is too near zero in frequency to fix the permittivity, and that vibration is taken as real and very soft.", "Only the nearest neighbours are listed, so longer bonds may be left out.", "The remaining notes are on the crystal's structure and ground state.", "r²SCAN puts Cu's and Ag's filled d levels too high, so such a compound's gap is typically 0.6 to 1.1 eV too narrow, and can close."], "caution": "Some of these results are doubtful; see the notes after them.", "values": {"host_band_gap_eV": 1.56, "stable_charges": [2, 0], "further_charges_may_be_stable": true, "transition_levels": [{"charges": "+2/0", "above_valence_band_eV": 0.43, "below_conduction_band_eV": 1.13}]}, "structure": {"cell": {"a": 7.79, "b": 12.387, "c": 8.811}, "sites": [["Ag", "4a", 0, 0.1426, 0], ["Ag", "8b", 0.1927, 0.0592, 0.3485], ["Ag", "8b", 0.1845, 0.3776, 0.161], ["Sb", "4a", 0, 0.3267, 0.5645], ["S", "4a", 0, 0.0254, 0.6522], ["S", "4a", 0, 0.4843, 0.9713], ["S", "8b", 0.2318, 0.2659, 0.3974]], "relaxed_in": "r²SCAN", "starting_structure": "a measured one from the Crystallography Open Database"}, "ground_state": {"method": "r²SCAN", "program": "our DFT code", "energy_above_hull_meV_per_atom": 8, "magnetic_order": "none"}, "notes_on_the_results": {"notes": ["From another starting structure this defect rearranged the whole cell, so a lower form exists, its energies are upper limits, and its levels may be wrong.", "VASP then ran HSE06 on three of the defect's structures and on the perfect cell, with the atoms held. Those are the states that were stable in r²SCAN or might become so, and the hybrid hasn't tested any other charge. The valence-band top is the perfect cell's highest level, moved by r²SCAN's step from its k-point to the true top, and the gap of 1.6 eV is HSE06's by our DFT code. These values leave out spin–orbit coupling, which narrows the ground state's gap by 0.03 eV.", "As the Fermi level rises through the gap, the defect's charge goes from +2 to 0. (+2/0) lies 0.43 eV above the valence-band top and 1.13 eV below the conduction-band bottom. It takes more than one electron at once (negative U), and there the charge +1 lies 0.20 eV higher. No negative state was found to be stable in the gap.", "Counting from the valence-band top, the study from r²SCAN's energies, in the same gap, has (+2/0) at 0.34 eV.", "At a charge of +2, its 5 nearest Ag (at first 2.48 to 2.74 Å away) move by 0.1 to 0.4 Å outwards. At a charge of 0, one Ag atom nearby moves 1.1 Å towards the site, and then has 3 S at 2.56 to 2.60 Å and 4 Ag at 2.77 to 2.83 Å, while 2 other Ag atoms move 0.7 to 1.0 Å towards the site.", "At a charge of 0 at least one starting structure didn't settle, or rearranged the whole cell, and is left out. It didn't settle on every site, so a lower one may have been missed. No run was made at a negative charge, since the search stops where PBEsol shows no level of the defect's own for more electrons, so such a state isn't ruled out."]}, "run_times": {"this_property": ["Our DFT code, r²SCAN single point (20 atoms, 36 k-points): 21 s on 4 vCPUs (AMD EPYC).", "Our DFT code, HSE06 single point with band energies (20 atoms, 45 k-points, bands at 1 k-point): 5.5 min on 16 vCPUs (AMD EPYC).", "Our DFT code, r²SCAN single point with band energies (20 atoms, 48 k-points, bands at 4 k-points): 32 s on 4 vCPUs (AMD EPYC).", "Our DFT code, r²SCAN DFPT Γ-point phonons, permittivity and Born charges with their ground state (20 atoms, 60 k-points, further k-points of its own for the field's response): 5.0 min on 16 vCPUs (AMD EPYC).", "Our DFT code, r²SCAN DFPT Γ-point phonons with their ground state (20 atoms, 240 k-points): 7.7 min on 16 vCPUs (AMD EPYC).", "pydefect, finite-size charge corrections, 10 runs: 2 to 3 s each on 4 vCPUs (AMD EPYC), summing to 24 s.", "Its runs, timed or not, include those on the perfect crystal, and the semilocal search for the defect's structures."]}}